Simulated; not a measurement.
{"formula": "ZnGeP2", "space_group": "I-42d", "property": "surface energy and band edges", "of": {"face": "(1 0 1)", "termination": "half a plane of P, with Zn at 0.61 Å, P at 1.24 Å and Ge at 1.82 Å beneath it as cut"}, "method": {"name": "r²SCAN on a slab, with HSE06 for the band edges that are marked so", "program": "dft", "known_error": "In our tests on ten faces, ionisation energies were on average 0.4 eV off in HSE06 and 0.8 in r²SCAN, and up to 1.1 and 1.7 too low (MgO), and seven faces' affinities 0.3 and 0.4 eV off on average, and up to 0.9 and 1.2; the surface energy is untested."}, "notes": ["The band edges are the crystal's own, and leave out the face's states in the gap.", "The cut leaves half of one plane on each side, and a face that ends in a whole plane can have very different values.", "The cut breaks 9.2 Zn–P (2.36 Å) and 3.1 Ge–P (2.33 Å) bonds per nm², for the two new faces together.", "The slab is bare and stoichiometric. A learned potential (PET-OMat) chose its cut and starting positions, from which r²SCAN relaxed it, with its middle held. A reconstruction may have been missed.", "The remaining notes are on the crystal's structure and ground state.", "The gap in r²SCAN is typically 20 to 30% too narrow, by our tests."], "caution": "Some of these results are doubtful; see the notes after them.", "values": {"surface_energy_J_per_m2": 1.03, "ionisation_energy_eV": 4.94, "electron_affinity_eV": 3.51, "ionisation_energy_hse06_eV": 5.15, "electron_affinity_hse06_eV": 3.26, "gap_at_face_eV": 0.99, "empty_surface_states_below_conduction_bottom_eV": 0.44, "tensile_surface_stress_averaged_over_directions_N_per_m": 2.7, "outer_atoms_move_out_from_slab_middle_A": {"P": -0.28}}, "measured": ["Measured on ZnGeP2 (I-42d): electron affinity 3.58 eV.", "Measured on ZnGeP2 (I-42d): electron affinity 3.5 eV."], "structure": {"cell": {"a": 5.447, "c": 10.73}, "sites": [["Zn", "4a", 0, 0, 0], ["Ge", "4b", 0, 0, 0.5], ["P", "8d", 0.2542, 0.25, 0.125]], "relaxed_in": "r²SCAN", "starting_structure": "a measured one from the Crystallography Open Database", "slab": {"atoms": 80, "thickness_A": 24.3, "surface_cell": {"a": 5.45, "b": 12.03, "gamma": 90.0}}}, "ground_state": {"method": "r²SCAN", "program": "dft", "energy_above_hull_meV_per_atom": 0, "magnetic_order": "none"}, "notes_on_the_results": {"notes": ["Relaxing forms new P–P bonds of 2.33 Å.", "It moves Zn atoms by up to 1.1 Å, so the values are of a face that has rearranged, and may no longer end as it was cut.", "Another cut of this face gives 1.15 J/m², as the mean of its two sides.", "Another cut of this face gives 1.01 J/m², as the mean of its two sides.", "The remaining notes are on the crystal's structure and ground state.", "Learned potentials relaxed some other structures of this formula and put them higher, and DFT didn't calculate them, so one may still be lower."]}, "run_times": {"this_property": ["The learned potential PET-OMat, first guess at the structure, which DFT may not use (8 atoms): 9 s on 4 vCPUs (Intel Xeon).", "The learned potential PET-OMat, screening and relaxations of candidate slabs, 3 runs (at most 128 atoms): from 64 s (1 face) to 6.1 min (13 faces) on 16 vCPUs (AMD EPYC), summing to 8.4 min.", "r²SCAN relaxation in a fixed cell, 11 runs (cell with vacuum): from 40 s (24 atoms, 9 k-points, 3 steps) to 26 min (80 atoms, 12 k-points, 6 steps) on 16 vCPUs, summing to 76 min.", "r²SCAN single point, 10 runs: from 10 s (8 atoms, 80 k-points) to 2.3 min (8 atoms, 1,260 k-points) on 4 vCPUs, summing to 7.5 min.", "r²SCAN single point, 21 runs: from 20 s (24 atoms, 16 k-points, cell with vacuum) to 50 min (80 atoms, 54 k-points, cell with vacuum) on 16 vCPUs, summing to 1.8 h.", "r²SCAN single point with band energies, 4 runs (cell with vacuum): from 3.3 min (40 atoms, 16 k-points, bands at 20 k-points) to 17 min (80 atoms, 8 k-points, bands at 18 k-points) on 16 vCPUs, summing to 41 min.", "r²SCAN single point with band energies, 2 runs (8 atoms, bands at 1 k-point): 6 s (75 k-points) and 7 s (5×5×5 k-mesh) on 4 vCPUs (Intel Xeon).", "HSE06 single point with band energies (8 atoms, 5×5×5 k-mesh, bands at 3 k-points): 1.7 min on 16 vCPUs (Intel Xeon).", "HSE06 single point, 5 runs (cell with vacuum): from 2.0 min (24 atoms, 4 k-points) to 25 min (48 atoms, 6 k-points) on 16 vCPUs, summing to 69 min.", "Together these used 81 vCPU-hours.", "These runs were for 6 cuts of its faces together."]}}